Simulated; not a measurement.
{"formula": "Fe3Rh2Ir3", "space_group": "Pmmm", "property": "relaxed structure and formation energy", "method": {"name": "r²SCAN", "program": "dft", "known_error": "On magnetic metals in our tests, it missed measured formation enthalpies by 0.08 eV per atom and volumes by 2% on average. Its competing phases and elements may have used any of our builds. Put on one zero, their energies agreed within 0.13 meV per atom in nine of ten, but about one magnetic run in fifty ended in another state."}, "notes": ["A learned potential took the relaxation's first steps, and DFT finished it. No distortion of lower symmetry was looked for, except any that an order of spins or orbitals brings, so the crystal may be unstable against one.", "The values with spin–orbit coupling rest on a further run, with no atom moved and the spins started along c. All the others leave it out.", "The hull is built from a list of measured and predicted phases of these elements, in the same method. Most of those were relaxed by a learned potential and then loosely by DFT, which in a few left the potential's cell as it was.", "In our tests the cohesive energies of 22 transition metals missed by 0.4 eV per atom on average, and a compound carries its elements' errors in proportion.", "The states at the Fermi level are averaged over about 0.1 eV.", "A label such as Fe1 counts that element's sites, in the structure's order.", "The formation energy is relative to ferromagnetic bcc Fe, fcc Rh and fcc Ir.", "Our list of phases has no other structure of this formula, so none was compared.", "r²SCAN puts the magnetic metals Cr, Fe and Co too low in energy beside many of their compounds, so one that has been made can seem unstable, most of all where that element is among its competing phases. In our tests, the formation energies of CoSb, Co₂P, Zr₂Co, HfCo₂, FeGe, FeSi and Cr₃Si lay about 0.1 to 0.2 eV per atom above measured ones, but those of Pt's alloys with Cr or Fe (CrPt₃, FePt, FePt₃ and Fe₃Pt) lay about as far below.", "r²SCAN can give a metal moments that are too large, or that the real one lacks, and can choose the wrong order."], "values": {"formation_energy_eV_per_atom": -0.111, "energy_above_hull_meV_per_atom": 64, "cohesive_energy_eV_per_atom": 5.89, "band_gap_eV": 0.0, "states_at_fermi_level_per_eV_per_atom": 0.9, "unenhanced_sommerfeld_coefficient_mJ_per_K2_per_mol_of_atoms": 2.13, "density_g_per_cm3": 14.71, "volume_Å3_per_atom": 13.41, "magnetic_order": "ferrimagnetic", "kind_of_order_is_decided_in_this_method": true, "net_moment_μB_per_formula_unit": 3.23, "formation_energy_with_spin_orbit_eV_per_atom": -0.116, "band_gap_with_spin_orbit_eV": 0.0, "states_at_fermi_level_with_spin_orbit_per_eV_per_atom": 0.85, "dimensions_of_bonding": 3, "is_polar": false, "nearest_neighbours_Å": {"Fe–Ir": 2.6, "Fe–Rh": 2.6, "Rh–Ir": 2.68}, "neighbours": {"Fe1": "4 Ir at 2.60 Å, 4 Rh at 2.61 Å and 4 Fe at 2.72 Å [cuboctahedron]", "Fe2": "4 Rh at 2.68 Å and 8 Ir (4 at 2.68 and 4 at 2.72 Å) [cuboctahedron]", "Fe3": "4 Ir at 2.60 Å, 4 Rh at 2.60 Å and 4 Fe at 2.72 Å [cuboctahedron]", "Rh": "6 Fe (2 at 2.60, 2 at 2.61 and 2 at 2.68 Å) and 6 Ir (2 at 2.68 and 4 at 2.72 Å) [cuboctahedron]", "Ir1": "4 Rh at 2.68 Å, 4 Ir at 2.68 Å and 4 Fe at 2.72 Å [cuboctahedron]", "Ir2": "6 Fe (4 at 2.60 and 2 at 2.68 Å), 2 Ir at 2.68 Å and 4 Rh at 2.72 Å [cuboctahedron]"}, "shortest_distances_of_other_pairs_Å": {"Rh–Rh": 3.51}, "lowest_mixture_of_other_formulas": [{"formula": "FeRh", "space_group": "Pm-3m", "share_of_atoms": 0.5, "formation_energy_eV_per_atom": -0.235, "structure_is_from": "the Materials Project"}, {"formula": "FeIr7", "space_group": "Fm-3m", "share_of_atoms": 0.333, "formation_energy_eV_per_atom": -0.071, "structure_is_from": "Alexandria"}, {"formula": "FeIr", "space_group": "Pm-3m", "share_of_atoms": 0.167, "formation_energy_eV_per_atom": -0.2, "structure_is_by_analogy": true}], "energy_above_that_mixture_meV_per_atom": 64}, "structure": {"cell": {"a": 3.847, "b": 3.849, "c": 7.244}, "sites": [["Fe", "1a", 0, 0, 0], ["Fe", "1c", 0, 0, 0.5], ["Fe", "1f", 0.5, 0.5, 0], ["Rh", "2r", 0, 0.5, 0.2425], ["Ir", "1h", 0.5, 0.5, 0.5], ["Ir", "2s", 0.5, 0, 0.2418]], "relaxed_in": "r²SCAN", "before_relaxation": {"source": "a calculated one from the Alexandria database", "space_group": "Pmmm", "cell": {"a": 3.797, "b": 3.813, "c": 7.478}, "sites": [["Fe", "1a", 0, 0, 0], ["Fe", "1c", 0, 0, 0.5], ["Fe", "1f", 0.5, 0.5, 0], ["Rh", "2r", 0, 0.5, 0.2455], ["Ir", "1h", 0.5, 0.5, 0.5], ["Ir", "2s", 0.5, 0, 0.2432]]}}, "run_times": {"relaxation_and_ground_state": ["The learned potential PET-OMat, first guess at the structure, which DFT may not use (8 atoms): 9 s on 4 vCPUs (AMD EPYC).", "r²SCAN single point, 10 runs (8 atoms): from 10 s (294 k-points, light settings) to 17 s (320 k-points, spin-polarised, light settings) on 4 vCPUs (AMD EPYC), summing to 2.5 min.", "r²SCAN single point, 14 runs (spin-polarised): from 13 s (16 atoms, 150 k-points, light settings) to 41 s (16 atoms, 400 k-points) on 16 vCPUs (AMD EPYC), summing to 4.3 min.", "r²SCAN relaxation, 6 runs (spin-polarised): from 17 s (8 atoms, 392 k-points, 6 steps) to 40 s (16 atoms, 192 k-points, 6 steps) on 16 vCPUs (AMD EPYC), summing to 2.5 min.", "r²SCAN single point with band energies (8 atoms, 800 k-points, bands at 366 k-points, spin-polarised): 20 s on 16 vCPUs (AMD EPYC).", "r²SCAN single point with density of states (8 atoms, 160 k-points, 1,280-point k-mesh for the density of states, spin-polarised): 17 s on 16 vCPUs (AMD EPYC).", "r²SCAN+SOC single point with density of states (8 atoms, 160 k-points, 1,280-point k-mesh for the density of states): 32 s on 16 vCPUs (AMD EPYC).", "Together these used 2.3 vCPU-hours."]}}